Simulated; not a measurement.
{"formula": "BiCuPtS3", "space_group": "P2_12_12_1", "property": "self-trapping of a carrier as a small polaron", "of": {"carrier": "hole"}, "method": {"name": "r²SCAN supercell at one k-point, searched from several distortions in PBEsol, with the carrier's self-interaction avoided by taking its energy from an orbital of the distorted, neutral cell and its forces from a run with a twentieth of it", "program": "VASP 6.6.1, with our DFT code for the permittivities", "known_error": "In 34 cases in oxides and halides, of which only three were free holes, it agreed with measurement on whether a carrier traps itself."}, "notes": ["A starting distortion around a single atom was calculated for Cu, S and Bi, and for no other element.", "Only a few of the crystal's bonds and sites were distorted, so a trap elsewhere isn't ruled out.", "The values leave out spin–orbit coupling.", "The remaining notes are on the crystal's structure and ground state.", "The ground state's band edges weren't searched for again with spin–orbit coupling, so its gap with that may be too wide. The ground state's two gaps alone don't show whether spin–orbit coupling has inverted the bands.", "r²SCAN puts Cu's and Ag's filled d levels too high, so such a compound's gap is typically 0.6 to 1.1 eV too narrow, and can close.", "With spin–orbit coupling a gap in r²SCAN is usually too narrow, unless the bands are inverted, so it needn't be nearer the real one than the gap without."], "structure": {"cell": {"a": 4.951, "b": 7.755, "c": 12.642}, "sites": [["Bi", "4a", 0.0901, 0.1191, 0.1307], ["Cu", "4a", 0.0226, 0.119, 0.4389], ["Pt", "4a", 0.0049, 0.6324, 0.7496], ["S", "4a", 0.2342, 0.6357, 0.9127], ["S", "4a", 0.2392, 0.1266, 0.9109], ["S", "4a", 0.2379, 0.3809, 0.704]], "relaxed_in": "r²SCAN", "starting_structure": "a calculated one from the Materials Project"}, "values": {"trapping_energy_eV": 0.0}, "ground_state": {"method": "r²SCAN", "program": "our DFT code", "energy_above_hull_meV_per_atom": 0, "magnetic_order": "none"}, "notes_on_the_results": {"notes": ["The supercell has 96 atoms, and its images lie 12.6 Å apart. In that cell, at one mean-value k-point, away from Γ, VASP relaxed eight starting distortions with PBEsol, in which none bound the hole, and then the likeliest of them with r²SCAN. In r²SCAN, at that k-point, the undistorted cell's highest filled orbital is 50% on Cu, 31% on S and 14% on Pt, counting only what lies within spheres about the atoms.", "No self-trapped hole was found. From the likeliest starting structure it spread too far to count as localised in both functionals, even when the forces that it exerts on the atoms were artificially increased. So the trapping energy is given as 0. A large polaron, wider than the cell, isn't ruled out."]}, "run_times": {"this_property": ["Our DFT code, r²SCAN single point (24 atoms, 24 k-points): 28 s on 4 vCPUs (AMD EPYC).", "Our DFT code, r²SCAN DFPT Γ-point phonons, permittivity and Born charges with their ground state (24 atoms, 96 k-points, 288-point k-mesh for the density and further k-points of its own for the field's response): 14 min on 16 vCPUs (AMD EPYC)."]}}